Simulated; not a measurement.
{"property": "energy of a planar fault", "host": "InSb", "host_structure": "zinc-blende", "fault": "coherent twin boundary on (1 1 1)", "condition": "+3% of normal strain", "series": ["The coherent twin boundary on (1 1 1) in zinc-blende InSb, by normal strain"], "definition": "The energy is the excess over the perfect crystal, for each unit of the fault's area. The twin is a rotated one, which keeps the crystal's polarity. The strain lies along the normal, with the plane's lattice held. Every functional's energy is at r²SCAN's constant normal stress, and counts the work done against that, which is most of the strain's effect, so their agreement on it says little.", "method": "r²SCAN, with plane waves and PAW, in a periodic cell of 36 atoms with no vacuum, and two boundaries in its 70 Å. The stacking defines the structure, so none was searched for. The atoms and the cell relaxed along the normal, keeping the threefold symmetry. The plane waves faded out smoothly about a cutoff of 360 eV, with Gaussian smearing of 0.01 eV, and energies are taken to zero width. It was relaxed on 6×6×1 k-points, and its energy is on 10×10×1. The DFT code's search for lower electronic states ran on each final structure, and included magnetic ones. HSE06, PBEsol and LDA repeated it as single points on r²SCAN's structures, at 300, 300 and 300 eV. The structures were scaled by 0.995 for PBEsol and 0.984 for LDA, which brings the pure host to that functional's own volume. HSE06 took the coarser mesh, and its energies add r²SCAN's change from that to the finer one. TASK gave band edges alone. There is no spin–orbit coupling, and no vibration or temperature. Neighbours are listed out to 3.46 Å, or to 1.22 times the nearest one's distance if that is more.", "known_errors": "Against measured intrinsic, I2 and single Shockley faults in 20 semiconductors, the median error was 10% (6 mJ/m²) in r²SCAN, 11% in HSE06, 18% in PBEsol and 29% in LDA. r²SCAN missed by a factor of 1.7 to 4.6 in ZnO, where it was low, and in GaN, InN, BeO, ZnS and ZnSe, where it was high. Other stackings' energies weren't checked. Cells half as long again moved 14 faults' energies by 1.2 mJ/m² (0.5%) on average, and at most by 9 (2.5%). The effect of strain or of carriers hasn't been checked against measurements.", "doubts": ["Some of these results are doubtful; see the notes after them."], "fault_energy_mJ_per_m2": {"r2SCAN": 13.8, "HSE06": 13.0, "PBEsol": 15.0, "LDA": 16.1}, "agreement": "The methods agree on the sign. They span 3.1, or 21% of their mean size.", "band_edges": {"about": "These are one-electron levels of the repeated cell, with no exciton. Each shift is from the perfect crystal's edge, aligned by the atoms' potentials midway between faults, and a narrowing over the gap means that the bands overlap. r²SCAN looked for the edges at the crystal's valleys and along lines of the plane's zone, and the other functionals took its best k-points, which are in the cell's first two reciprocal vectors. A share is a level's within 4 Å of a fault's middle, where 22% of the atoms lie. A level that the fault binds weakly or repels depends on the faults' spacing, and on the field that their steps of potential leave between them. A shift away from the gap comes from the repetition, and a lone fault has none. Against 12 measured falls of an exciton's energy at stacking faults, HSE06's narrowing had a median error of 23% (0.03 eV). It was within 15% for six of seven faults in 4H-SiC and 78% too large for the (4,1) fault, and 31 to 52% too small in GaN, ZnO and GaAs. Other boundaries' levels weren't checked. Cells half as long again moved five narrowings by 0.02 eV (14%) on average, and more than doubled 3C-SiC's, which is polar.", "TASK": {"perfect_gap_eV": 0.141, "narrowing_eV": -0.007, "last_filled_level": {"shift_eV": 0.003, "share_near_a_fault": 0.26, "k_in_the_plane": [0.0, 0.0]}, "first_empty_level": {"shift_eV": 0.01, "share_near_a_fault": 0.21, "k_in_the_plane": [0.0, 0.0]}}, "agreement_on_the_narrowing": "Only one method gave a value."}, "rise_in_an_electron's_potential_energy_across_the_fault_towards_the_cation_face_eV": {"r2SCAN": -0.003, "HSE06": -0.001, "PBEsol": -0.004, "LDA": -0.006}, "at_the_fault_r2SCAN": {"energy_for_each_cell_of_the_plane_meV": 16.0, "area_of_that_cell_ang2": 18.61, "on_the_coarser_mesh_mJ_per_m2": 13.0, "expansion_along_the_normal_ang": 0.0, "layers_by_cubic_or_hexagonal_stacking": "cccchcccccccchcccc", "nearest_inequivalent_atoms": [{"element": "In", "height_ang": -5.35, "stacking": "cubic", "neighbours_ang": "3 Sb at 2.858, 1 Sb at 2.891", "bader_charge_e": 0.54}, {"element": "Sb", "height_ang": -2.46, "stacking": "cubic", "neighbours_ang": "3 In at 2.860, 1 In at 2.891", "bader_charge_e": -0.54}, {"element": "In", "height_ang": -1.45, "stacking": "hexagonal", "neighbours_ang": "3 Sb at 2.860, 1 Sb at 2.904", "bader_charge_e": 0.54}, {"element": "Sb", "height_ang": 1.45, "stacking": "hexagonal", "neighbours_ang": "3 In at 2.859, 1 In at 2.904", "bader_charge_e": -0.54}, {"element": "In", "height_ang": 2.46, "stacking": "cubic", "neighbours_ang": "3 Sb at 2.859, 1 Sb at 2.890", "bader_charge_e": 0.54}, {"element": "Sb", "height_ang": 5.35, "stacking": "cubic", "neighbours_ang": "3 In at 2.858, 1 In at 2.890", "bader_charge_e": -0.54}]}, "perfect_crystal_r2SCAN": {"space_group": "F-43m (216)", "unstrained_cell_to_which_the_indices_refer": {"a_ang": 6.555, "b_ang": 6.555, "c_ang": 6.555, "alpha": 90.0, "beta": 90.0, "gamma": 90.0}, "bulk_modulus_at_fixed_shape_and_sites_GPa": 43, "unstrained_gap_eV": 0.03, "stress_xx_yy_zz_GPa_tension_positive": [0.6, 0.6, 2.3], "atoms": [{"element": "Sb", "neighbours_ang": "3 In at 2.859, 1 In at 2.891", "bader_charge_e": -0.54}, {"element": "In", "neighbours_ang": "3 Sb at 2.859, 1 Sb at 2.891", "bader_charge_e": 0.54}]}, "structure_r2SCAN": {"space_group": "P6_3mc (186)", "cell_ang": [[4.635, 0.0, 0.0], [2.318, 4.014, 0.0], [0.0, 0.0, 70.168]], "atoms_ang": ["In 0.000 0.000 -0.002", "Sb 0.000 0.000 2.891", "In 4.635 2.676 3.895", "Sb 4.635 2.676 6.788", "In 2.318 1.338 7.792", "Sb 2.318 1.338 10.685", "In 0.000 0.000 11.689", "Sb 0.000 0.000 14.580", "In 4.635 2.676 15.588", "Sb 4.635 2.676 18.492", "In 0.000 0.000 19.498", "Sb 0.000 0.000 22.388", "In 2.318 1.338 23.392", "Sb 2.318 1.338 26.284", "In 4.635 2.676 27.289", "Sb 4.635 2.676 30.181", "In 0.000 0.000 31.186", "Sb 0.000 0.000 34.078", "In 2.318 1.338 35.083", "Sb 2.318 1.338 37.975", "In 4.635 2.676 38.980", "Sb 4.635 2.676 41.872", "In 0.000 0.000 42.877", "Sb 0.000 0.000 45.769", "In 2.318 1.338 46.773", "Sb 2.318 1.338 49.664", "In 4.635 2.676 50.672", "Sb 4.635 2.676 53.576", "In 2.318 1.338 54.582", "Sb 2.318 1.338 57.472", "In 0.000 0.000 58.476", "Sb 0.000 0.000 61.368", "In 4.635 2.676 62.373", "Sb 4.635 2.676 65.265", "In 2.318 1.338 66.270", "Sb 2.318 1.338 69.162"]}, "notes_on_the_results": {"doubts": ["In HSE06 the DFT code warned of gap_may_close. That is a numerical caution on a cell with little or no gap, and not a finding."]}, "run_times": ["r²SCAN relaxation of the perfect crystal, in the DFT code (2 atoms): 9 s on 8 vCPUs (AMD EPYC).", "r²SCAN relaxation of a fault, with single points of it and of the perfect crystal, in the DFT code (36 atoms): 423 s on 16 vCPUs (AMD EPYC 9755).", "HSE06 single points on r²SCAN's structures, in the DFT code (36 atoms): 865 s on 16 vCPUs (Intel Xeon).", "PBEsol search for the perfect crystal's volume, in the DFT code (2 atoms): 16 s on 8 vCPUs (Intel Xeon).", "PBEsol single points on r²SCAN's structures, in the DFT code (36 atoms): 170 s on 16 vCPUs (Intel Xeon).", "LDA search for the perfect crystal's volume, in the DFT code (2 atoms): 14 s on 8 vCPUs (Intel Xeon).", "LDA single points on r²SCAN's structures, in the DFT code (36 atoms): 107 s on 16 vCPUs (Intel Xeon).", "TASK single points on r²SCAN's structures, in the DFT code (36 atoms): 215 s on 16 vCPUs (AMD EPYC)."]}